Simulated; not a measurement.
{"material": "amorphous Tm₀.₇B₀.₃O₁.₅ on 4H-SiC", "family": "amorphous insulators on GaN and silicon carbide", "design": {"channel": "4H-SiC", "host": "Tm", "guest": "B", "share": 0.3, "nitrogen": 0}, "what": "one cell of amorphous Tm₀.₇B₀.₃O₁.₅", "formula": "Tm28B12O60", "method": "Quenched from the melt with the learned potential PET-MAD, which also gave the vibrations, and relaxed with its cell in r²SCAN (our DFT code). The gap with vibrations is from one snapshot, so its difference from the gap at rest is noisy. A gap is at Γ. It passes over one filled level for every 20 anions, and up to as many empty ones that are spread over fewer than ten atoms. The optical permittivity is from r²SCAN in VASP.", "check_against_measurements": {"summary": "Barriers for holes were compared with 18 photoemission values from three groups, mostly of simple oxides on GaN. A change of insulator within one group's values was 0.63 eV off, against 1.03 eV for predicting no change, but among the metal oxides alone it was hardly better than predicting no change. Barriers for electrons failed the same check (1.6 eV off, no better than no change), and oxynitrides, the interface's own dipole and the other properties are unchecked.", "properties": {"barrier for holes": {"bar": "missed, with an error in a change of 0.63 eV, where 0.5 was allowed and predicting no change gives 1.03", "least_change_taken_as_resolved": "0.65 eV"}}, "failed": {"barrier for electrons": "an error in a change of 1.63 eV, against a bar of 0.50 and 1.60 for predicting no change"}}, "known_limit": "Against 12 measured cases on GaN and SiC, ten of this method's conduction edges were within about 0.8 eV, as often high as low. MgO's was about 3 eV too low, and that of an oxide of Al and Ti 1.5 eV too high. So a change in the barrier for electrons between insulators was no better than predicting none. Where our DFT code holds a lanthanide's 4f shell in the core, it uses pslibrary's PAW files with an added f projector. That projector was set by agreement with VASP, so a repeat in VASP isn't wholly independent.", "caveats": ["The learned potential treated Tm as Lu. DFT has Tm with its 4f shell in the core, so the edges leave out any 4f levels.", "By our own rule, a cell is partly crystallised if its cations' strongest Bragg peak is over half a perfect crystal's. Glassy ones have 0.15 to 0.4 of it, and some lie between.", "The hybrid's gaps of these glasses can miss those of real films by about 2 eV either way. Silica's is 9.9 eV against a measured 8.9 (Afanas'ev and Stesmans, 2000), and MgO's barriers on GaN are 2.3 eV for holes and 0.1 for electrons, against a measured 1.2 and 2.8 (Supardan and colleagues, 2019)."], "quench_ps": 14.4, "partly_crystallised": false, "density_g_cm3": 7.633, "optical_permittivity_zz": 3.422, "gap_ev": {"r2scan": 4.524, "hse06": 5.614, "dielectric_dependent_pbe0": 6.756, "dielectric_dependent_pbe0_with_vibrations": 6.559}, "cations": {"B": {"anions_around": 3.083, "median_bond_angstrom": 1.379}, "Tm": {"anions_around": 6.786, "median_bond_angstrom": 2.271}}, "largest_force_left_ev_angstrom": 0.046, "structure_from_learned_potential": {"lattice_angstrom": [[10.812, 0.0, 0.0], [0.0, 10.812, 0.0], [0.0, 0.0, 10.812]], "sites_fractional": [["O", 0.0717, 0.9382, 0.2034], ["Tm", 0.9512, 0.5649, 0.3339], ["O", 0.7061, 0.747, 0.1654], ["O", 0.1599, 0.4353, 0.0579], ["Tm", 0.3774, 0.4766, 0.0563], ["Tm", 0.7561, 0.5898, 0.0543], ["O", 0.9567, 0.2776, 0.6805], ["Tm", 0.5494, 0.7582, 0.3063], ["O", 0.0299, 0.8137, 0.0185], ["O", 0.5537, 0.8959, 0.4597], ["B", 0.7315, 0.2822, 0.9612], ["O", 0.0225, 0.054, 0.9478], ["Tm", 0.0861, 0.6223, 0.9948], ["O", 0.3258, 0.9009, 0.6542], ["O", 0.4723, 0.3866, 0.4963], ["B", 0.3269, 0.1654, 0.0975], ["B", 0.7199, 0.871, 0.1526], ["Tm", 0.5814, 0.4271, 0.8272], ["O", 0.2256, 0.0434, 0.5181], ["Tm", 0.6695, 0.0529, 0.3759], ["O", 0.3464, 0.4654, 0.2577], ["O", 0.6904, 0.2724, 0.5374], ["Tm", 0.0596, 0.6786, 0.6295], ["B", 0.6252, 0.9069, 0.5652], ["O", 0.3334, 0.8698, 0.2853], ["O", 0.1182, 0.4681, 0.3702], ["O", 0.7991, 0.9391, 0.0822], ["O", 0.4747, 0.6384, 0.4419], ["O", 0.2623, 0.1571, 0.7543], ["Tm", 0.7727, 0.3179, 0.2131], ["Tm", 0.4267, 0.7449, 0.6016], ["O", 0.0539, 0.1765, 0.3358], ["B", 0.3153, 0.789, 0.1911], ["O", 0.6649, 0.7956, 0.8952], ["O", 0.3672, 0.284, 0.1208], ["O", 0.2976, 0.2217, 0.3637], ["O", 0.1146, 0.8742, 0.5939], ["O", 0.6224, 0.937, 0.2112], ["O", 0.8001, 0.8818, 0.3975], ["Tm", 0.7363, 0.6892, 0.7402], ["Tm", 0.911, 0.4469, 0.7751], ["B", 0.5701, 0.2343, 0.5571], ["B", 0.9371, 0.1445, 0.375], ["O", 0.6994, 0.5074, 0.6799], ["O", 0.9387, 0.5797, 0.1414], ["O", 0.9519, 0.7377, 0.447], ["Tm", 0.927, 0.9325, 0.562], ["O", 0.7495, 0.6619, 0.4018], ["Tm", 0.9695, 0.1003, 0.1219], ["Tm", 0.3302, 0.2115, 0.5671], ["O", 0.845, 0.1318, 0.2882], ["O", 0.7913, 0.1868, 0.0352], ["O", 0.4616, 0.6245, 0.7562], ["O", 0.2185, 0.3741, 0.5925], ["O", 0.2544, 0.6324, 0.5965], ["O", 0.5157, 0.1583, 0.4675], ["O", 0.2097, 0.1381, 0.1389], ["Tm", 0.0731, 0.1681, 0.8003], ["B", 0.2244, 0.9386, 0.5936], ["O", 0.0864, 0.5749, 0.8006], ["O", 0.9575, 0.5161, 0.5876], ["O", 0.9347, 0.0384, 0.728], ["B", 0.6273, 0.9163, 0.8641], ["O", 0.1961, 0.7622, 0.1431], ["O", 0.8617, 0.3985, 0.3789], ["Tm", 0.6678, 0.4754, 0.4738], ["O", 0.7051, 0.0047, 0.5793], ["B", 0.0602, 0.3579, 0.0282], ["Tm", 0.2197, 0.0363, 0.3196], ["O", 0.846, 0.6047, 0.8863], ["Tm", 0.7849, 0.1639, 0.6895], ["O", 0.7133, 0.0082, 0.8475], ["O", 0.7412, 0.3973, 0.0303], ["O", 0.6158, 0.1854, 0.2282], ["Tm", 0.4772, 0.3066, 0.3056], ["O", 0.0313, 0.3378, 0.9084], ["O", 0.5938, 0.2475, 0.9473], ["Tm", 0.0244, 0.3485, 0.5116], ["O", 0.9144, 0.1251, 0.4954], ["Tm", 0.2773, 0.5133, 0.7632], ["O", 0.6293, 0.4366, 0.2808], ["O", 0.7664, 0.3059, 0.8328], ["O", 0.2894, 0.6186, 0.9429], ["O", 0.6137, 0.8166, 0.651], ["O", 0.4034, 0.0854, 0.04], ["Tm", 0.4286, 0.1621, 0.8507], ["Tm", 0.3148, 0.5058, 0.4504], ["Tm", 0.1851, 0.33, 0.2379], ["B", 0.0949, 0.8454, 0.1227], ["O", 0.3902, 0.3777, 0.864], ["B", 0.8285, 0.7611, 0.4135], ["O", 0.5227, 0.2256, 0.6789], ["O", 0.8992, 0.792, 0.7083], ["O", 0.5061, 0.9438, 0.8826], ["O", 0.5536, 0.5592, 0.984], ["Tm", 0.4607, 0.7284, 0.9308], ["Tm", 0.6214, 0.081, 0.06], ["O", 0.4163, 0.7286, 0.1418], ["Tm", 0.8973, 0.917, 0.886], ["O", 0.003, 0.3033, 0.1275]]}, "structure_after_r2scan": {"lattice_angstrom": [[10.475, -0.433, -0.085], [-0.433, 11.121, -0.084], [-0.085, -0.084, 10.887]], "sites_fractional": [["O", 0.0667, 0.9355, 0.1987], ["Tm", 0.9621, 0.5602, 0.3364], ["O", 0.7133, 0.7501, 0.1544], ["O", 0.1547, 0.4443, 0.0705], ["Tm", 0.3695, 0.474, 0.0516], ["Tm", 0.7505, 0.5767, 0.0633], ["O", 0.9611, 0.2831, 0.687], ["Tm", 0.5735, 0.7559, 0.3148], ["O", 0.0285, 0.8131, 0.0106], ["O", 0.5469, 0.8979, 0.4589], ["B", 0.7192, 0.264, 0.9563], ["O", 0.0201, 0.0626, 0.9486], ["Tm", 0.0832, 0.6252, 0.9955], ["O", 0.3505, 0.9454, 0.6697], ["O", 0.4837, 0.3973, 0.489], ["B", 0.3146, 0.1692, 0.0822], ["B", 0.7262, 0.8728, 0.1453], ["Tm", 0.5783, 0.3977, 0.839], ["O", 0.2247, 0.0444, 0.5176], ["Tm", 0.6506, 0.0587, 0.3748], ["O", 0.3547, 0.4625, 0.2564], ["O", 0.7011, 0.2607, 0.5424], ["Tm", 0.0543, 0.6817, 0.6327], ["B", 0.6361, 0.9032, 0.5556], ["O", 0.334, 0.9027, 0.271], ["O", 0.1249, 0.465, 0.3727], ["O", 0.8057, 0.9431, 0.0741], ["O", 0.4587, 0.6628, 0.4419], ["O", 0.2604, 0.1615, 0.7484], ["Tm", 0.777, 0.3099, 0.2047], ["Tm", 0.4181, 0.7676, 0.6003], ["O", 0.052, 0.1676, 0.321], ["B", 0.3197, 0.8082, 0.192], ["O", 0.6808, 0.8034, 0.8917], ["O", 0.3683, 0.2838, 0.1118], ["O", 0.2937, 0.2316, 0.3667], ["O", 0.1319, 0.876, 0.6205], ["O", 0.6337, 0.933, 0.2119], ["O", 0.7939, 0.8563, 0.4116], ["Tm", 0.7165, 0.6794, 0.7452], ["Tm", 0.9008, 0.4472, 0.776], ["B", 0.5765, 0.2201, 0.5626], ["B", 0.9362, 0.1409, 0.374], ["O", 0.6927, 0.4922, 0.6916], ["O", 0.9405, 0.5697, 0.1456], ["O", 0.9678, 0.7375, 0.4468], ["Tm", 0.9385, 0.9338, 0.5649], ["O", 0.7602, 0.6411, 0.4013], ["Tm", 0.964, 0.0941, 0.1235], ["Tm", 0.3302, 0.2303, 0.5679], ["O", 0.8328, 0.1283, 0.2942], ["O", 0.7755, 0.1803, 0.0377], ["O", 0.4594, 0.6614, 0.7583], ["O", 0.2236, 0.3854, 0.5961], ["O", 0.2487, 0.6406, 0.5942], ["O", 0.5073, 0.1593, 0.4697], ["O", 0.1973, 0.1439, 0.1356], ["Tm", 0.0765, 0.1835, 0.8107], ["B", 0.236, 0.9576, 0.6065], ["O", 0.0812, 0.5797, 0.7988], ["O", 0.9421, 0.5119, 0.5824], ["O", 0.9466, 0.0397, 0.7258], ["B", 0.6371, 0.9148, 0.8681], ["O", 0.1961, 0.7721, 0.139], ["O", 0.8708, 0.3871, 0.3765], ["Tm", 0.6979, 0.4556, 0.4815], ["O", 0.7153, 0.006, 0.5694], ["B", 0.0499, 0.3655, 0.0351], ["Tm", 0.218, 0.046, 0.3168], ["O", 0.8372, 0.5986, 0.8929], ["Tm", 0.7916, 0.1539, 0.6924], ["O", 0.7152, 0.0086, 0.8313], ["O", 0.7152, 0.3825, 0.0218], ["O", 0.599, 0.1806, 0.2293], ["Tm", 0.4784, 0.3161, 0.3006], ["O", 0.0225, 0.35, 0.9147], ["O", 0.5782, 0.2159, 0.9302], ["Tm", 0.0231, 0.3497, 0.5162], ["O", 0.9308, 0.1274, 0.4965], ["Tm", 0.2799, 0.5302, 0.7621], ["O", 0.6495, 0.4336, 0.2775], ["O", 0.7665, 0.29, 0.8346], ["O", 0.2885, 0.6215, 0.9491], ["O", 0.6279, 0.8112, 0.6348], ["O", 0.3763, 0.0868, 0.0174], ["Tm", 0.4242, 0.0944, 0.8191], ["Tm", 0.3238, 0.5112, 0.4497], ["Tm", 0.1812, 0.329, 0.2384], ["B", 0.0934, 0.8478, 0.118], ["O", 0.3797, 0.4001, 0.8607], ["B", 0.838, 0.7459, 0.4194], ["O", 0.5226, 0.2216, 0.6792], ["O", 0.8939, 0.7886, 0.7044], ["O", 0.5139, 0.9304, 0.9075], ["O", 0.5534, 0.562, 0.9852], ["Tm", 0.4687, 0.7271, 0.9485], ["Tm", 0.5953, 0.0747, 0.0646], ["O", 0.4213, 0.7444, 0.1571], ["Tm", 0.9003, 0.9134, 0.8804], ["O", 0.9912, 0.3022, 0.1294]]}, "run_times": ["r²SCAN and HSE06 on the channel's crystal in our DFT code (8 atoms): 8 s on 16 vCPUs (Intel Xeon).", "melt, quench and vibrations of the glass with PET-MAD, 6 runs (100 atoms): 1,548 to 2,704 s each on 4 vCPUs (AMD EPYC).", "r²SCAN relaxation of the glass in our DFT code, 6 runs (100 atoms): 203 to 672 s each on 16 vCPUs (Intel Xeon).", "levels of the glass in our DFT code, once with HSE06 and twice with dielectric-dependent PBE0, 6 runs (100 atoms): 227 to 476 s each on 16 vCPUs (Intel Xeon).", "melt and quench of the insulator on the channel with PET-MAD, 10 runs (280 atoms): 1,419 to 1,628 s each on 16 vCPUs (AMD EPYC).", "r²SCAN relaxation of the stack in our DFT code, 10 runs (376 atoms): 311 to 548 s each on 16 vCPUs (Intel Xeon)."]}